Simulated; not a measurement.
{"formula": "CaAl2Si2O8", "space_group": "P-1", "property": "point defect", "of": {"defect": "F on O's site", "site": ["O", "2i", 0.0066, 0.0651, 0.331]}, "method": {"name": "HSE06 supercell at one k-point, with the atoms held where r²SCAN left them after a search in PBEsol, and corrected for its size", "program": "VASP 6.6.1, with our DFT code for the band gap and the permittivities, and pydefect 0.10.1 for the correction"}, "notes": ["Charges from +1 to −1 were calculated, in a supercell of 104 atoms whose images lie 11.4 Å apart. There, at one mean-value k-point, away from Γ, VASP relaxed 14 defect structures with PBEsol, and then, with r²SCAN, the best at each charge that the defect held. A relaxation stops, often at its first step in the second functional, once it is predicted to gain under 4 meV more in the first or 8 meV in the second, and that gain is counted. One that runs out of steps may have up to 50 meV left. The size correction (after Kumagai and Oba) uses a static permittivity of 5.5 to 10.2 by axis. Of three sites it is on the one that is lowest at a charge of +1, by 0.04 and 0.12 eV in PBEsol. Its other charges were started only there, and on another site its levels may differ. Of the 16 sites that O has, only three were calculated.", "Only the nearest neighbours are listed, so longer bonds may be left out.", "The remaining notes are on the crystal's structure and ground state.", "The gap in r²SCAN is typically 20 to 30% too narrow, by our tests."], "caution": "Some of these results are doubtful; see the notes after them.", "structure": {"cell": {"a": 8.149, "b": 8.765, "c": 9.474, "alpha": 89.68, "beta": 82.3, "gamma": 84.89}, "sites": [["Ca", "2i", 0.1892, 0.0816, 0.0767], ["Ca", "2i", 0.2677, 0.4224, 0.5], ["Al", "2i", 0.0238, 0.7778, 0.555], ["Al", "2i", 0.1114, 0.7278, 0.0475], ["Al", "2i", 0.3802, 0.4324, 0.8101], ["Al", "2i", 0.4997, 0.0598, 0.3112], ["Si", "2i", 0.0016, 0.4458, 0.2061], ["Si", "2i", 0.1064, 0.07, 0.706], ["Si", "2i", 0.4044, 0.7607, 0.4459], ["Si", "2i", 0.4762, 0.7462, 0.9544], ["O", "2i", 0.0066, 0.0651, 0.331], ["O", "2i", 0.0088, 0.7002, 0.8982], ["O", "2i", 0.026, 0.12, 0.8703], ["O", "2i", 0.0664, 0.3778, 0.3531], ["O", "2i", 0.089, 0.2071, 0.5901], ["O", "2i", 0.1337, 0.5592, 0.1377], ["O", "2i", 0.1828, 0.4658, 0.7539], ["O", "2i", 0.2282, 0.6983, 0.5108], ["O", "2i", 0.2924, 0.8255, 0.0217], ["O", "2i", 0.295, 0.0102, 0.7122], ["O", "2i", 0.3725, 0.9148, 0.3596], ["O", "2i", 0.3955, 0.2802, 0.9289], ["O", "2i", 0.4329, 0.1314, 0.1536], ["O", "2i", 0.4455, 0.5958, 0.8723], ["O", "2i", 0.4748, 0.2154, 0.4325], ["O", "2i", 0.4974, 0.3887, 0.6414]], "relaxed_in": "r²SCAN", "starting_structure": "a calculated one from the Materials Project"}, "values": {"host_band_gap_eV": 6.72, "stable_charges": [1, -1], "transition_levels": [{"charges": "+1/-1", "above_valence_band_eV": 4.79, "below_conduction_band_eV": 1.93}]}, "ground_state": {"method": "r²SCAN", "program": "our DFT code", "energy_above_hull_meV_per_atom": 4, "magnetic_order": "none"}, "notes_on_the_results": {"notes": ["VASP then ran HSE06 on three of the defect's structures and on the perfect cell, with the atoms held. Those are the states that were stable in r²SCAN or might become so, and the hybrid hasn't tested any other charge. The valence-band top is the perfect cell's highest level, moved by r²SCAN's step from its k-point to the true top, and the gap of 6.7 eV is HSE06's by our DFT code.", "As the Fermi level rises through the gap, the defect's charge goes from +1 to −1. (+1/−1) lies 4.79 eV above the valence-band top and 1.93 eV below the conduction-band bottom. It takes more than one electron at once (negative U), and there the charge 0 lies 0.88 eV higher.", "Counting from the valence-band top, the study from r²SCAN's energies, in the same gap, has (+1/−1) at 4.74 eV.", "At a charge of +1, it has 1 Si at 1.74 Å and 1 Al at 1.80 Å, where O had 1 Si at 1.63 Å and 1 Al at 1.73 Å, and one Ca atom has moved 0.7 Å away from the defect's site. At a charge of −1, it has 1 Al at 1.83 Å and 1 Ca at 2.31 Å, where O had 1 Si at 1.63 Å and 1 Al at 1.73 Å (of which 1 Si is now 2.95 Å away), and lies 1.6 Å off the site, and one Ca atom has moved 0.8 Å off its site.", "HSE06 often makes so wide a gap too narrow, by a few tenths of an eV or, in the widest, by over 2 eV, so levels may lie further from one edge or both than is given, and one just inside the true gap may be missed.", "Another form of this crystal is 4 meV per atom lower, so this one may be unstable to a distortion that this supercell can't hold."], "on_the_method": {"known_error": "Twenty donors' levels were 0.13 eV from measured ones on average, but the eight deeper than 0.1 eV were 0.3 off and the worst 1.2."}}, "run_times": {"this_property": ["Our DFT code, r²SCAN single point (52 atoms, 16 k-points): 9 s on 16 vCPUs (AMD EPYC).", "Our DFT code, HSE06 single point (52 atoms, 12 k-points): 2.5 min on 32 vCPUs (AMD EPYC).", "Our DFT code, r²SCAN single point with band energies (52 atoms, 36 k-points, bands at 4 k-points): 17 s on 16 vCPUs (AMD EPYC).", "Our DFT code, r²SCAN DFPT Γ-point phonons, permittivity and Born charges with their ground state (52 atoms, 16 k-points, further k-points of its own for the field's response): 9 s on one H100 GPU.", "pydefect, finite-size charge corrections, 15 runs: 2 to 4 s each on 4 vCPUs (AMD EPYC), summing to 35 s.", "Its runs, timed or not, include those on the perfect crystal, and the semilocal search for the defect's structures."]}}